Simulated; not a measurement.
{"formula": "Rb2USi4O12", "space_group": "P-1", "property": "phonon spectrum", "method": {"name": "harmonic phonons by finite displacements in r²SCAN", "program": "The DFT code for the forces and phonopy 4.13 for the interpolation, with our own scripts for the force constants and sums", "known_error": "In our tests of r²SCAN on insulators without moments, the highest optical frequency at Γ, without any longitudinal shift, was typically 1.3% from the measured one (91 crystals) and the entropy at 298 K 1.2% (62), with nine in ten within about 6 and 4%, but one soft polar mode was 30% too low."}, "notes": ["The force constants are from frozen waves at 8 distinct wavevectors, on a superlattice that is at least 13 Å across.", "The LO–TO splitting is from Born charges and ε∞ found by perturbation theory with r²SCAN.", "The optical frequencies at Γ are without the shift of the longitudinal modes.", "The sums over the modes are given whether or not the crystal survives to each temperature, and leave out anharmonicity and thermal expansion.", "An instability between the calculated wavevectors could be missed, as could a weak one to a uniform strain.", "The Debye temperature is that of a Debye spectrum with the same mean frequency, and can lie far from the usual one, which rests on the sound waves.", "The dispersion's lines are in the reciprocal axes of the conventional cell, and run from Γ up to the wave that doubles the primitive cell. A point with * is interpolated, which is least sure for the lowest branches, and can make a real mode imaginary. At ζ = 0 the longitudinal modes have their shift for that direction. Only the lowest and the highest modes are listed, and … stands for the rest.", "Wavevectors q are in the reciprocal axes of the conventional cell.", "The vibrations are calculated without spin–orbit coupling, which can shift them with such heavy atoms.", "The remaining notes are on the crystal's structure and ground state.", "Where empty 5f levels set the gap, that in r²SCAN can be far narrower than a hybrid functional's, and we haven't tested it against measurement.", "With spin–orbit coupling a gap in r²SCAN is usually too narrow, so it needn't be nearer the real one than the gap without."], "values": {"has_imaginary_modes": false, "highest_frequency_cm-1": 1186, "optical_frequencies_at_gamma_cm-1": [28, 32, 37, 46, 53, 55, 62, 67, 70, 73, 76, 78, 82, 84, 86, 90, 93, 96, 100, 103, 105, 118, 124, 131, 134, 141, 145, 152, 162, 174, 189, 200, 206, 216, 227, 234, 235, 245, 251, 253, 258, 264, 266, 272, 272, 279, 281, 289, 297, 320, 325, 334, 340, 346, 356, 357, 358, 379, 389, 389, 400, 405, 411, 418, 428, 435, 454, 458, 462, 476, 477, 505, 511, 527, 529, 548, 554, 641, 653, 683, 693, 711, 727, 746, 755, 766, 785, 794, 796, 823, 833, 936, 945, 956, 976, 988, 1003, 1019, 1026, 1030, 1030, 1035, 1059, 1065, 1084, 1103, 1112, 1124, 1125, 1169, 1174], "highest_longitudinal_frequency_at_gamma_cm-1": 1186, "frequencies_at_zone_boundary_cm-1": {"q = (0, 1/2, 1/2)": [22, 32, 45, 46, 50, 52, 60, 63, 65, 67, 70, 75, 76, 79, 79, 81, 84, 84, 88, 89, 98, 101, 113, 113, 124, 126, 128, 135, 140, 145, 159, 170, 170, 180, 189, 197, 208, 222, 230, 243, 243, 252, 258, 264, 264, 268, 272, 274, 278, 282, 292, 292, 320, 322, 339, 339, 344, 355, 362, 367, 373, 388, 393, 401, 410, 411, 425, 430, 435, 453, 458, 464, 468, 480, 507, 510, 528, 532, 549, 562, 646, 653, 688, 690, 718, 727, 747, 755, 767, 783, 795, 802, 829, 831, 939, 956, 967, 974, 982, 1019, 1026, 1030, 1033, 1034, 1043, 1053, 1068, 1088, 1107, 1112, 1136, 1147, 1176, 1181], "q = (0, 0, 1/2)": [23, 29, 33, 36, 41, 45, 52, 55, 61, 61, 69, 72, 76, 76, 76, 78, 82, 86, 88, 91, 100, 105, 107, 110, 116, 120, 127, 132, 133, 148, 158, 169, 180, 184, 188, 195, 222, 222, 232, 235, 240, 249, 255, 258, 271, 272, 274, 278, 281, 289, 293, 297, 326, 326, 334, 339, 347, 349, 359, 360, 380, 391, 391, 404, 411, 412, 420, 428, 434, 459, 463, 465, 471, 490, 506, 508, 530, 533, 544, 557, 643, 653, 686, 693, 714, 729, 745, 754, 765, 785, 794, 797, 828, 829, 941, 943, 957, 984, 1004, 1018, 1026, 1029, 1033, 1033, 1043, 1053, 1072, 1089, 1103, 1116, 1130, 1158, 1174, 1175], "q = (1/2, 1/2, 0)": [25, 28, 41, 44, 47, 49, 55, 61, 62, 64, 66, 68, 70, 73, 77, 80, 80, 89, 89, 93, 98, 99, 109, 112, 115, 117, 118, 145, 154, 159, 169, 171, 189, 196, 202, 205, 212, 214, 222, 228, 233, 247, 254, 256, 261, 266, 270, 274, 276, 279, 294, 297, 306, 312, 319, 329, 342, 355, 364, 374, 376, 392, 402, 404, 412, 416, 430, 434, 447, 452, 455, 461, 491, 497, 504, 507, 513, 518, 549, 601, 615, 617, 667, 668, 743, 750, 754, 762, 767, 786, 793, 800, 839, 855, 932, 944, 956, 975, 983, 1005, 1021, 1022, 1028, 1031, 1055, 1056, 1066, 1096, 1110, 1115, 1129, 1140, 1174, 1180], "q = (1/2, 1/2, 1/2)": [28, 30, 38, 45, 47, 56, 58, 59, 62, 65, 65, 69, 72, 74, 84, 85, 87, 89, 91, 95, 99, 103, 110, 111, 123, 126, 127, 132, 142, 146, 161, 168, 178, 187, 194, 214, 219, 222, 225, 230, 233, 243, 253, 259, 263, 266, 270, 273, 277, 290, 297, 299, 304, 304, 327, 332, 341, 350, 353, 374, 386, 393, 399, 404, 414, 415, 432, 432, 447, 456, 458, 461, 491, 493, 504, 505, 512, 516, 550, 603, 616, 617, 666, 668, 740, 747, 757, 761, 767, 789, 793, 797, 835, 859, 933, 942, 957, 973, 995, 1005, 1020, 1022, 1030, 1031, 1044, 1058, 1076, 1088, 1108, 1116, 1128, 1144, 1174, 1179], "q = (1/2, 0, 1/2)": [28, 31, 40, 45, 47, 49, 57, 59, 62, 67, 68, 70, 75, 81, 85, 86, 88, 91, 94, 97, 99, 103, 104, 110, 115, 128, 130, 137, 149, 155, 155, 165, 189, 191, 205, 209, 213, 218, 225, 228, 236, 239, 252, 253, 262, 269, 272, 273, 276, 282, 290, 292, 307, 310, 332, 334, 349, 354, 361, 374, 374, 394, 399, 405, 412, 419, 430, 430, 445, 452, 455, 460, 495, 495, 502, 508, 512, 516, 554, 601, 617, 627, 665, 665, 741, 743, 749, 763, 764, 792, 798, 799, 836, 853, 931, 955, 964, 970, 980, 1011, 1021, 1022, 1031, 1031, 1045, 1046, 1091, 1093, 1107, 1118, 1120, 1147, 1171, 1181], "q = (1/2, 0, 0)": [29, 32, 41, 42, 45, 53, 54, 58, 59, 66, 70, 71, 77, 77, 80, 83, 87, 90, 93, 97, 99, 100, 107, 109, 114, 121, 123, 139, 146, 151, 174, 184, 188, 200, 205, 210, 211, 215, 219, 221, 229, 238, 252, 256, 262, 268, 270, 276, 280, 282, 286, 297, 305, 322, 327, 328, 347, 355, 356, 374, 376, 394, 394, 404, 417, 421, 428, 430, 447, 450, 457, 458, 495, 495, 504, 507, 514, 519, 552, 598, 618, 628, 666, 668, 741, 743, 746, 762, 765, 791, 799, 799, 844, 846, 930, 953, 961, 978, 993, 994, 1021, 1022, 1028, 1031, 1031, 1068, 1088, 1094, 1109, 1111, 1117, 1152, 1171, 1180], "q = (0, 1/2, 0)": [29, 29, 35, 40, 42, 49, 54, 55, 67, 69, 71, 73, 77, 79, 80, 82, 86, 91, 92, 93, 98, 102, 110, 112, 114, 117, 134, 136, 145, 149, 152, 159, 176, 181, 203, 208, 209, 220, 226, 247, 248, 251, 252, 261, 263, 266, 272, 278, 279, 281, 285, 294, 319, 323, 340, 341, 347, 353, 356, 359, 377, 389, 391, 403, 406, 408, 426, 428, 439, 452, 459, 468, 468, 485, 506, 511, 531, 534, 544, 557, 645, 654, 685, 691, 716, 725, 747, 758, 765, 785, 794, 805, 829, 832, 934, 954, 965, 978, 995, 1015, 1019, 1026, 1030, 1035, 1046, 1047, 1081, 1092, 1105, 1107, 1138, 1139, 1176, 1179]}, "dispersion_cm-1": {"(ζ, 0, 0)": {"ζ = 0": [0, 0, 0, 29, 32, 37, 46, 54, 55, 62, 67, 71, 73, 77, 78, 82, 86, "…", 1112, 1124, 1141, 1170, 1174], "ζ = 1/4*": [25, 28, 34, 39, 42, 49, 52, 53, 64, 67, 67, 71, 73, 75, 79, "…", 1111, 1118, 1148, 1171, 1177], "ζ = 1/2": [29, 32, 41, 42, 45, 53, 54, 58, 59, 66, 70, 71, 77, 77, 80, "…", 1111, 1117, 1152, 1171, 1180]}, "(0, ζ, 0)": {"ζ = 0": [0, 0, 0, 32, 32, 37, 46, 55, 60, 62, 67, 71, 73, 77, 78, 82, 85, "…", 1124, 1124, 1136, 1174, 1184], "ζ = 1/4*": [19, 23, 29, 33, 40, 45, 49, 59, 61, 67, 69, 71, 73, 77, 80, "…", 1112, 1135, 1137, 1175, 1182], "ζ = 1/2": [29, 29, 35, 40, 42, 49, 54, 55, 67, 69, 71, 73, 77, 79, 80, "…", 1107, 1138, 1139, 1176, 1179]}, "(0, 0, ζ)": {"ζ = 0": [0, 0, 0, 28, 32, 37, 46, 55, 55, 62, 67, 72, 73, 77, 81, 82, 85, "…", 1121, 1124, 1158, 1174, 1175], "ζ = 1/4*": [16, 20, 27, 35, 37, 41, 49, 53, 55, 65, 67, 69, 74, 76, 78, "…", 1118, 1128, 1158, 1174, 1175], "ζ = 1/2": [23, 29, 33, 36, 41, 45, 52, 55, 61, 61, 69, 72, 76, 76, 76, "…", 1116, 1130, 1158, 1174, 1175]}}, "density_of_states": {"bin_width_cm-1": 100, "percent_of_modes": [18, 12, 15, 10, 10, 5, 4, 7, 2, 4, 8, 5]}, "mean_frequency_cm-1": 448, "mean_frequency_by_element_cm-1": {"Rb": 67, "U": 152, "Si": 600, "O": 486}, "debye_temperature_of_the_mean_frequency_K": 860, "widest_gap_cm-1": 71, "branch_groups": [{"branches": 78, "range_cm-1": [0, 536], "kinetic_energy_percent": {"O": 63, "Rb": 15, "Si": 14}}, {"branches": 2, "range_cm-1": [543, 603], "kinetic_energy_percent": {"O": 55, "Si": 44}}, {"branches": 2, "range_cm-1": [615, 655], "kinetic_energy_percent": {"Si": 51, "O": 48}}, {"branches": 2, "range_cm-1": [663, 695], "kinetic_energy_percent": {"Si": 59, "O": 41}}, {"branches": 5, "range_cm-1": [711, 772], "kinetic_energy_percent": {"O": 51, "Si": 49}}, {"branches": 3, "range_cm-1": [783, 805], "kinetic_energy_percent": {"Si": 71, "O": 28}}, {"branches": 2, "range_cm-1": [823, 859], "kinetic_energy_percent": {"O": 81, "U": 11}}, {"branches": 20, "range_cm-1": [930, 1186], "kinetic_energy_percent": {"O": 73, "Si": 27}}], "zero_point_energy_meV_per_atom": 83.4, "vibrational_free_energy_meV_per_atom": {"50 K": 83, "100 K": 80, "200 K": 68, "298 K": 50, "600 K": -39, "1000 K": -209}, "vibrational_entropy_J_per_K_mol_atoms": {"50 K": 3.0, "100 K": 7.4, "200 K": 15.0, "298 K": 21.1, "600 K": 34.8, "1000 K": 46.5}, "isochoric_heat_capacity_J_per_K_mol_atoms": {"50 K": 4.5, "100 K": 8.4, "200 K": 13.7, "298 K": 17.0, "600 K": 21.8, "1000 K": 23.7}, "isochoric_specific_heat_at_298_K_J_per_g_K": 0.453, "mean_on_site_force_constant_N_per_m": {"Rb": 27, "U": 758, "Si": 766, "O": 332}, "rms_displacement_along_one_axis_at_298_K_Å": {"Rb": 0.185, "U": 0.093, "Si": 0.095, "O": 0.13}, "rms_displacement_along_one_axis_at_0_K_Å": {"Rb": 0.06, "U": 0.03, "Si": 0.043, "O": 0.064}, "rms_displacement_by_axis_at_298_K_Å": {"Rb": {"a": 0.136, "b": 0.235, "c": 0.146}, "U": {"a": 0.089, "b": 0.109, "c": 0.079}, "Si": {"a": 0.087, "b": 0.114, "c": 0.085}, "O": {"a": 0.124, "b": 0.141, "c": 0.126}}}, "structure": {"cell": {"a": 6.826, "b": 8.348, "c": 11.243, "alpha": 72.92, "beta": 88.63, "gamma": 77.51}, "sites": [["Rb", "2i", 0.1788, 0.2302, 0.3538], ["Rb", "2i", 0.199, 0.1859, 0.993], ["U", "2i", 0.3214, 0.7853, 0.8278], ["Si", "2i", 0.0327, 0.8211, 0.289], ["Si", "2i", 0.2995, 0.7442, 0.5174], ["Si", "2i", 0.3233, 0.3636, 0.6232], ["Si", "2i", 0.3819, 0.6313, 0.1689], ["O", "2i", 0.0536, 0.0083, 0.8208], ["O", "2i", 0.148, 0.2597, 0.6377], ["O", "2i", 0.1408, 0.6462, 0.8598], ["O", "2i", 0.1639, 0.8611, 0.3922], ["O", "2i", 0.1693, 0.6723, 0.2373], ["O", "2i", 0.2189, 0.5661, 0.5674], ["O", "2i", 0.2764, 0.8441, 0.6187], ["O", "2i", 0.3718, 0.758, 0.0299], ["O", "2i", 0.4266, 0.4309, 0.1788], ["O", "2i", 0.4423, 0.3277, 0.7532], ["O", "2i", 0.4675, 0.3058, 0.5193], ["O", "2i", 0.496, 0.0783, 0.2023]], "relaxed_in": "r²SCAN", "starting_structure": "a measured one from the Crystallography Open Database"}, "ground_state": {"method": "r²SCAN", "program": "dft", "energy_above_hull_meV_per_atom": 0, "magnetic_order": "none"}, "notes_on_the_results": {"notes": ["The zone's boundary is listed only where a wave doubles the cell. The softest mode there has 67% of its kinetic energy on Rb, 21% on O and 10% on Si. Rb moves furthest."]}, "run_times": {"this_property": ["r²SCAN single point, 523 runs: from 15 s (38 atoms, 32 k-points) to 93 s (76 atoms, 16 k-points) on 16 vCPUs (Intel Xeon), summing to 6.6 h.", "r²SCAN DFPT permittivity and Born charges with their ground state (38 atoms, 24 k-points, 32-point k-mesh for the field's response in a reduced basis): 9.4 min on 16 vCPUs (Intel Xeon).", "phonopy, phonon spectrum and thermal properties from given force constants (38 atoms): 18 s on 4 vCPUs (AMD EPYC).", "phonopy, phonon density of states from given force constants (38 atoms): 8 s on 4 vCPUs (AMD EPYC).", "phonopy, phonon dispersion from given force constants (38 atoms): 2 s on 4 vCPUs (AMD EPYC).", "Together these used 109 vCPU-hours."]}}